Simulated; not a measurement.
{"formula": "Hf5TiC5", "space_group": "C2/m", "property": "relaxed structure and formation energy", "method": {"name": "r²SCAN", "program": "dft", "known_error": "On alloys and other crystals with few anions or none in our tests, it missed measured formation enthalpies by 0.05 eV per atom and volumes by 1.5% on average. Its competing phases and elements may have used any of our builds. Put on one zero, their energies agreed within 0.13 meV per atom in nine of ten, but about one magnetic run in fifty ended in another state."}, "notes": ["A learned potential took the relaxation's first steps, and DFT finished it. No distortion of lower symmetry was looked for, except any that an order of spins or orbitals brings, so the crystal may be unstable against one.", "The values with spin–orbit coupling rest on a further run, with no atom moved. All the others leave it out.", "The hull is built from a list of measured and predicted phases of these elements, in the same method. Most of those were relaxed by a learned potential and then loosely by DFT, which in a few left the potential's cell as it was.", "In our tests the cohesive energies of 22 transition metals missed by 0.4 eV per atom on average, and a compound carries its elements' errors in proportion.", "The states at the Fermi level are averaged over about 0.1 eV.", "A label such as Hf1 counts that element's sites, in the structure's order.", "The formation energy is relative to hcp Hf, ω-Ti (lower in r²SCAN than its usual form) and graphite.", "Our list of phases has no other structure of this formula, so none was compared."], "structure": {"cell": {"a": 10.235, "b": 4.585, "c": 6.514, "beta": 108.53}, "sites": [["Hf", "2a", 0, 0, 0], ["Hf", "4i", 0.3264, 0, 0.1735], ["Hf", "4i", 0.3308, 0, 0.6552], ["Ti", "2c", 0, 0, 0.5], ["C", "2d", 0, 0.5, 0.5], ["C", "4i", 0.1652, 0, 0.3343], ["C", "4i", 0.1645, 0, 0.8311]], "relaxed_in": "r²SCAN", "before_relaxation": {"source": "a calculated one from the Alexandria database", "space_group": "C2/m", "cell": {"a": 10.258, "b": 4.594, "c": 6.529, "beta": 108.48}, "sites": [["Hf", "2a", 0, 0, 0], ["Hf", "4i", 0.3269, 0, 0.1733], ["Hf", "4i", 0.3308, 0, 0.6553], ["Ti", "2c", 0, 0, 0.5], ["C", "2d", 0, 0.5, 0.5], ["C", "4i", 0.1652, 0, 0.3345], ["C", "4i", 0.1647, 0, 0.8309]]}}, "values": {"formation_energy_eV_per_atom": -0.936, "energy_above_hull_meV_per_atom": 94, "cohesive_energy_eV_per_atom": 7.72, "band_gap_eV": 0.0, "states_at_fermi_level_per_eV_per_atom": 0.29, "unenhanced_sommerfeld_coefficient_mJ_per_K2_per_mol_of_atoms": 0.68, "density_g_per_cm3": 11.46, "volume_Å3_per_atom": 13.17, "magnetic_order": "none", "formation_energy_with_spin_orbit_eV_per_atom": -0.939, "band_gap_with_spin_orbit_eV": 0.0, "states_at_fermi_level_with_spin_orbit_per_eV_per_atom": 0.29, "dimensions_of_bonding": 3, "is_polar": false, "nearest_neighbours_Å": {"Hf–C": 2.22, "Ti–C": 2.28}, "neighbours": {"Hf1": "4 C (2 at 2.28 and 2 at 2.29 Å), 10 Hf (2 at 3.17, 4 at 3.29 and 4 at 3.31 Å) and 2 Ti at 3.26 Å", "Hf2": "5 C (1 at 2.22, 3 at 2.30 and 1 at 2.32 Å), 10 Hf at 3.12 to 3.39 Å and 2 Ti at 3.25 Å", "Hf3": "5 C at 2.23 to 2.33 Å, 9 Hf at 3.12 to 3.39 Å and 3 Ti (1 at 3.21 and 2 at 3.22 Å)", "Ti": "6 C (4 at 2.28 and 2 at 2.29 Å) and 12 Hf at 3.21 to 3.26 Å [TiC₆ octahedron]", "C1": "4 Hf (2 at 2.27 and 2 at 2.30 Å) and 2 Ti at 2.29 Å", "C2": "5 Hf (1 at 2.22, 1 at 2.23 and 3 at 2.29 Å) and 1 Ti at 2.28 Å", "C3": "1 Ti at 2.28 Å and 5 Hf at 2.28 to 2.33 Å"}, "lowest_mixture_of_other_formulas": [{"formula": "Hf6C5", "space_group": "C2/m", "share_of_atoms": 0.833, "formation_energy_eV_per_atom": -1.04, "structure_is_from": "Alexandria"}, {"formula": "Ti6C5", "space_group": "C2/m", "share_of_atoms": 0.167, "formation_energy_eV_per_atom": -0.984, "structure_is_from": "Alexandria"}], "energy_above_that_mixture_meV_per_atom": 94}, "notes_on_the_results": {"notes": ["Through its 4 C, Hf1 shares edges with 2 Hf and 2 Ti, and corners with 12 Hf (Hf–C–Hf 92 to 179°). Through its 5 C, Hf2 shares edges with 6 Hf and 2 Ti, and corners with 7 Hf (Hf–C–Hf 93 to 180°) and 2 Ti. Through its 5 C, Hf3 shares edges with 5 Hf and 3 Ti, and corners with 9 Hf (Hf–C–Hf 92 to 180°). Through its 6 C, Ti shares edges with 12 Hf, and corners with 4 Hf and 2 Ti (Ti–C–Ti 180°).", "No lower state came from starting with parallel spins."]}, "run_times": {"relaxation_and_ground_state": ["The learned potential PET-MAD, first guess at the structure, which DFT may not use (11 atoms): 13 s on 4 vCPUs (AMD EPYC).", "r²SCAN single point, 3 runs (11 atoms): from 13 s (240 k-points, light settings) to 16 s (240 k-points, spin-polarised, light settings) on 4 vCPUs, summing to 44 s.", "r²SCAN single point, 2 runs (11 atoms): 7 s (240 k-points, spin-polarised, light settings) and 14 s (648 k-points) on 16 vCPUs (AMD EPYC).", "r²SCAN relaxation, 2 runs (11 atoms): 15 s (288 k-points, 5 steps) and 27 s (648 k-points, 4 steps) on 16 vCPUs (AMD EPYC).", "r²SCAN single point with band energies (11 atoms, 288 k-points, bands at 432 k-points): 54 s on 4 vCPUs (Intel Xeon 6975P-C).", "r²SCAN single point with density of states (11 atoms, 147 k-points, 1,176-point k-mesh for the density of states): 29 s on 4 vCPUs (Intel Xeon 6975P-C).", "r²SCAN+SOC single point with density of states (11 atoms, 147 k-points, 1,176-point k-mesh for the density of states): 4 s on one H100 GPU.", "Together these used 26 vCPU-minutes and 4 s of an H100."]}}